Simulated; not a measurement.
{"formula": "Ba3Sr4O7", "space_group": "Immm", "property": "point defect", "of": {"defect": "Sr vacancy", "site": ["Sr", "4i", 0, 0, 0.4282]}, "method": {"name": "r²SCAN supercell at one k-point, searched from several starting structures in PBEsol, corrected for its size, and set against HSE06's band edges", "program": "VASP 6.6.1, with our DFT code for the band edges and the permittivity, and pydefect 0.10.1 for the correction", "known_error": "This sort of defect wasn't checked systematically, but donors' levels deeper than 0.1 eV were 0.4 eV from measured ones on average, and anion vacancies' 0.6 eV, and localised holes were up to 0.8 eV too deep; formation energies were 0.5 eV off for Schottky and Frenkel pairs, nearly all in halides, and a like calculation of neutral oxygen vacancies was 0.8 eV off."}, "notes": ["At a charge of 0 or above, the vacancy's holes can bond the anions around it in many ways. So further starting structures brought those anions together, or moved one towards the empty site. The most promising new structures, if any, were also relaxed in r²SCAN, and count where it finds them clearly lower. A still lower one isn't ruled out.", "The remaining notes are on the crystal's structure and ground state.", "The gap in r²SCAN is typically 20 to 30% too narrow, by our tests."], "caution": "Some of these results are doubtful; see the notes after them.", "structure": {"cell": {"a": 3.763, "b": 5.336, "c": 26.466}, "sites": [["Ba", "2a", 0, 0, 0], ["Ba", "4i", 0, 0, 0.1451], ["Sr", "4i", 0, 0, 0.2852], ["Sr", "4i", 0, 0, 0.4282], ["O", "2d", 0.5, 0, 0.5], ["O", "4j", 0.5, 0, 0.0735], ["O", "4j", 0.5, 0, 0.2221], ["O", "4j", 0.5, 0, 0.3597]], "relaxed_in": "r²SCAN", "starting_structure": "a calculated one from the Materials Project"}, "values": {"host_band_gap_eV": 3.86, "stable_charges": [0, -1, -2], "further_charges_may_be_stable": true, "transition_levels": [{"charges": "0/-1", "above_valence_band_eV": null, "below_conduction_band_eV": null}, {"charges": "-1/-2", "above_valence_band_eV": 0.67, "below_conduction_band_eV": 3.19, "kind": "hole localised at the defect"}], "formation_energy_with_fermi_level_at_valence_band_top_eV": {"0": null, "-1": 2.71, "-2": 3.38}, "formation_energy_with_fermi_level_in_mid_gap_eV": -0.48, "growth_for_these_energies": {"favours_the_defect": "most", "chemical_potentials_from_elements_at_0_K_eV": {"Sr": -4.85}, "in_equilibrium_with": ["the phases into which the crystal would decompose, in its place", "O₂ gas at 1000 K and 1 bar", "solid SrO from the Materials Project"]}, "opposite_growth": {"chemical_potentials_from_elements_at_0_K_eV": {"Sr": -0.49}, "in_equilibrium_with": ["the phases into which the crystal would decompose, in its place", "solid BaO from the Materials Project", "solid SrO from the Materials Project", "solid Ba₂O from our own calculations"], "adds_to_formation_energy_eV": 4.36}, "unpaired_electrons": {"-1": 1, "-2": 0}, "capture_of_a_carrier": {"charge_before": -1, "captures": "electron", "zero_phonon_line_eV": 3.19, "relaxation_energy_eV": 0.76, "mean_phonon_energy_meV": 41, "huang_rhys_factor": 18.4, "classical_barrier_to_nonradiative_capture_eV": 1.96, "emission_peak_if_radiative_eV": 2.43, "emission_width_at_300_K_eV": 0.51}}, "ground_state": {"method": "r²SCAN", "program": "our DFT code", "energy_above_hull_meV_per_atom": 36, "magnetic_order": "none"}, "notes_on_the_results": {"notes": ["Charges from +2 to −2 were calculated, in a supercell of 84 atoms whose images lie 11.3 Å apart. There, at one mean-value k-point, away from Γ, VASP relaxed 14 defect structures with PBEsol, and then, with r²SCAN, the best at each charge that the defect held. A relaxation stops, often at its first step in the second functional, once it is predicted to gain under 4 meV more in the first or 8 meV in the second, and that gain is counted. One that runs out of steps may have up to 50 meV left. The size correction (after Kumagai and Oba) uses a static permittivity of 28 to 43 by axis. Of two sites it is on the one that is lowest at a charge of −2, by 0.41 eV in PBEsol. Its other charges were started only there, and on another site its levels may differ.", "Aligned by the mean electrostatic potential, HSE06's valence-band top lies 0.75 eV below r²SCAN's, and its conduction-band bottom 0.33 eV above r²SCAN's, whose gap is 2.78 eV with the supercell's settings. Unless it is said below, a deep level stays put while those edges move, so its depth changes by that edge's shift.", "The level (0/−1) isn't given: a further hole may well be held like the one before it, but this method can't show how deeply. At the level (−1/−2) the hole is localised on a single O (one with 2 Ba and 3 Sr neighbours). Its energy is taken from the orbital that it empties, in the distorted cell with that orbital filled, since r²SCAN would spread it out, and moves with the valence-band top from r²SCAN to HSE06. It isn't known whether the defect can turn positive.", "At a charge of −2, its 6 nearest O (at first 2.61 to 2.67 Å away) move about 0.35 Å outwards. At a charge of −1 the defect has the localised hole. 61% of its orbital is on one O, with 22% in all on two more O, up to 5.3 Å away. The first O's 3 bonds to Sr, of 2.43 to 2.73 Å, lengthen by between 0.04 and 0.17 Å, and its 2 bonds to Ba, of 2.63 Å, lengthen by 0.01 Å.", "At a charge of 0 it or the atoms near it can rearrange, but the best such structure that was found misses being stable by 0.51 eV where it comes nearest: one O atom nearby moves 1.4 Å, and then has 1 O at 1.53 Å, while one other O atom moves 0.8 Å.", "These energies put the crystal 36 meV per atom above its competing phases of other formulas, so it is taken as level with them, which narrows the chemical potentials' range or fixes them.", "At a charge of −1 the defect can capture an electron from the conduction-band bottom, which frees 3.19 eV. The atoms then move, by 2.3 amu^½ Å in mass-weighted distance, and give 0.76 eV to phonons, so the emission peaks at 2.43 eV. Of that relaxation, 0.36 eV is the correction for the cell's size, mostly for the ions' polarisation beyond it. The motion and its forces are only those within the cell. By the forces that set off that motion, the phonons' mean energy is 41 meV, and so the Huang–Rhys factor is 18. That makes the band 0.42 eV wide at half its height in the cold, and 0.51 eV at 300 K. The two states' parabolas cross 2.0 eV up, which is the classical barrier to capture without light. Any error in HSE06's gap passes into these energies. Stiff modes rule the phonons' mean energy, so the Huang–Rhys factor is a lower bound. In our tests in GaN, this method's emission peaks were 0.15 to 0.9 eV too low.", "These further numbers aren't settled. A state at a charge of +1 isn't counted, since this method can't put a further, loosely held hole on the same footing as the trapped first one. If it is counted, then by r²SCAN's own states, at +1, 0 and −2, without the trapped one, (+1/−2) lies 0.17 eV above the valence-band top. A carrier in a wide orbital is counted from its band edge there, and moves with it from r²SCAN to HSE06. The energy of so spread a hole depends on the cell. At its one k-point, the perfect crystal's highest filled level lies 0.09 eV below the valence-band top.", "By this method a hole also traps itself in the perfect crystal, by 0.36 eV, so no more than the rest of its depth binds it to the defect.", "These numbers aren't settled, and are only for information. With the Fermi level at the valence-band top, the formation energy came out at 2.70 eV or less at a charge of 0. A bound isn't a run's energy, but that of the next charge with a weakly bound carrier added.", "O₂ is taken as no richer than at 1000 K and 1 bar, and all else is at 0 K. With the Fermi level less than 2.17 eV below the conduction-band bottom its energy is below zero, so it would form until it had pushed the Fermi level back.", "Only the nearest neighbours are listed, so longer bonds may be left out. HSE06 often makes so wide a gap too narrow, by a few tenths of an eV or, in the widest, by over 2 eV, so levels may lie further from one edge or both than is given, and one just inside the true gap may be missed. The edges' error also passes into the formation energies of charged states, and of those with a shallow or localised carrier."]}, "run_times": {"this_property": ["Our DFT code, r²SCAN single point (14 atoms, 48 k-points): 7 s on 4 vCPUs (Intel Xeon 6975P-C).", "Our DFT code, HSE06 single point with band energies (14 atoms, 49 k-points, bands at 3 k-points): 86 s on 16 vCPUs (AMD EPYC).", "Our DFT code, r²SCAN single point with band energies (14 atoms, 120 k-points, bands at 4 k-points): 12 s on 4 vCPUs (Intel Xeon 6975P-C).", "Our DFT code, r²SCAN DFPT Γ-point phonons, permittivity and Born charges with their ground state (14 atoms, 49 k-points, further k-points of its own for the field's response): 91 s on 4 vCPUs (Intel Xeon 6975P-C).", "pydefect, finite-size charge corrections, 18 runs: 2 to 12 s each on 4 vCPUs (AMD EPYC), summing to 89 s.", "Its runs, timed or not, include those on the perfect crystal, and any on an element, but not those behind its hull of competing phases."]}}